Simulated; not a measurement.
{"material": "amorphous Ti₀.₉Mg₀.₁O₁.₉ on InP", "family": "amorphous insulators on silicon, germanium and other cubic channels", "design": {"channel": "InP", "host": "Ti", "guest": "Mg", "share": 0.1, "nitrogen": 0}, "what": "one periodic stack of amorphous Ti₀.₉Mg₀.₁O₁.₉ and InP(001), with two interfaces", "formula": "In48Mg5Ti45O107P40", "method": "A stack is periodic, with two abrupt interfaces on InP(001), and has no native oxide, interlayer, hydrogen or fixed charge. Both of the channel's faces end in In. The insulator has just enough extra anions to take the electrons of the faces' cut bonds. The insulator was melted and quenched between the faces by the learned potential PET-MAD, with every mass set to 25 u, under restraints that keep the channel whole, its back bonds free of anions, the anions apart and the film unpolarised. Then r²SCAN relaxed it for up to about eight steps at one k-point, with the channel's inner planes held, and lined up the two sides by the potentials at their atoms. The insulator's edges are medians over 6 cells of the glass alone, which PET-MAD quenched and r²SCAN relaxed. They are from PBE0 with 1/ε∞ of exact exchange, in one snapshot of PET-MAD's zero-point and 300 K vibrations. The channel's edges are HSE06's at r²SCAN's lattice, with the valence edge raised as spin–orbit coupling raises r²SCAN's. The code is our DFT code, but for the channel's lattice and spin–orbit shift and the glass's ε∞, which are VASP's.", "check_against_measurements": {"summary": "This method failed its check, against internal photoemission from one group on 12 channels and photoemission from seven groups on silicon. Between channels, a change in the insulator's conduction edge over the channel's valence edge was 0.68 eV off (root mean square), where 0.5 was allowed and predicting no change gives 0.70. A change of insulator was 0.69 eV off for electrons, against 0.64, and 0.87 for holes, against 0.92. Without silica, both were about twice as far off as predicting no change. Against internal photoemission, the conduction edges of insulators other than silica lay 0.5 eV too low on silicon, on average, and 0.5 eV too high on germanium. Barriers for holes were 0.7 eV too high on average, and Al₂O₃'s and HfO₂'s on silicon 0.9 to 2.3 eV too high. Nine of the alloy channels weren't compared, SiGe among them. The channel's gap, which the barrier for electrons subtracts, is unchecked, as are the density, the permittivity and the bonds.", "properties": {}}, "caveats": ["The potential feels no long-range field, and it sets where the ions near the interface end up, and so the interface's dipole. Melting eight pairs again in r²SCAN moved their mean barriers by up to 0.7 eV, and the standard errors leave that out.", "A stack has a gap if r²SCAN gives it over 0.3 eV at its one k-point. The others are averaged in, and the mean is unsound if they are the majority.", "By our own rule, a cell is partly crystallised if its cations' strongest Bragg peak is over half a perfect crystal's. Glassy ones have 0.15 to 0.4 of it, and some lie between.", "The hybrid's gaps of these glasses can miss those of real films by about 2 eV either way. Silica's is 9.9 eV against a measured 8.9 (Afanas'ev and Stesmans, 2000)."], "this_stack": {"electron_barrier_ev": 1.208, "hole_barrier_ev": 2.112, "r2scan_gap_at_one_k_point_ev": 1.76}, "mean_of_all_stacks": {"electron_barrier_ev": 1.153, "hole_barrier_ev": 2.168, "percent_with_a_gap": 100.0}, "partly_crystallised": false, "strongest_bragg_peak_of_the_cations": 0.287, "mean_atom_of_the_channel_faces": {"bonds_to_insulator_anions": 2.562, "bonds_to_insulator_cations": 0.438, "bonds_along_the_face": 0.0, "share_with_under_four_bonds": 0.0}, "largest_force_left_ev_angstrom": 0.044, "quench_ps": 14.4, "structure_from_learned_potential": {"lattice_angstrom": [[11.81, 0.0, 0.0], [0.0, 11.81, 0.0], [0.0, 0.0, 31.188]], "sites_fractional": [["In", 0.9889, 0.9678, 0.4775], ["In", 0.275, 0.2708, 0.4782], ["In", 0.0198, 0.5113, 0.4743], ["In", 0.2697, 0.7474, 0.4635], ["In", 0.5008, 0.9764, 0.4837], ["In", 0.7306, 0.1958, 0.4862], ["In", 0.5254, 0.5086, 0.4572], ["In", 0.7462, 0.7631, 0.4769], ["P", 0.1274, 0.3676, 0.4287], ["P", 0.38, 0.1171, 0.4348], ["P", 0.1251, 0.8681, 0.4245], ["P", 0.3844, 0.6219, 0.4158], ["P", 0.648, 0.3529, 0.4293], ["P", 0.8762, 0.1134, 0.4325], ["P", 0.626, 0.8798, 0.4256], ["P", 0.8776, 0.6273, 0.4306], ["In", 0.9967, 0.2449, 0.3816], ["In", 0.2514, 0.0039, 0.3814], ["In", 0.9972, 0.7461, 0.3786], ["In", 0.2457, 0.4936, 0.3777], ["In", 0.5014, 0.246, 0.3823], ["In", 0.7518, 0.0015, 0.3793], ["In", 0.5082, 0.7585, 0.3762], ["In", 0.7569, 0.4981, 0.3812], ["P", 0.125, 0.125, 0.3313], ["P", 0.375, 0.375, 0.3313], ["P", 0.125, 0.625, 0.3313], ["P", 0.375, 0.875, 0.3313], ["P", 0.625, 0.125, 0.3313], ["P", 0.875, 0.375, 0.3313], ["P", 0.625, 0.625, 0.3313], ["P", 0.875, 0.875, 0.3313], ["In", 0.0, 0.0, 0.284], ["In", 0.25, 0.25, 0.284], ["In", 0.0, 0.5, 0.284], ["In", 0.25, 0.75, 0.284], ["In", 0.5, 0.0, 0.284], ["In", 0.75, 0.25, 0.284], ["In", 0.5, 0.5, 0.284], ["In", 0.75, 0.75, 0.284], ["P", 0.125, 0.375, 0.2367], ["P", 0.375, 0.125, 0.2367], ["P", 0.125, 0.875, 0.2367], ["P", 0.375, 0.625, 0.2367], ["P", 0.625, 0.375, 0.2367], ["P", 0.875, 0.125, 0.2367], ["P", 0.625, 0.875, 0.2367], ["P", 0.875, 0.625, 0.2367], ["In", 0.0, 0.25, 0.1893], ["In", 0.25, 0.0, 0.1893], ["In", 0.0, 0.75, 0.1893], ["In", 0.25, 0.5, 0.1893], ["In", 0.5, 0.25, 0.1893], ["In", 0.75, 0.0, 0.1893], ["In", 0.5, 0.75, 0.1893], ["In", 0.75, 0.5, 0.1893], ["P", 0.125, 0.125, 0.142], ["P", 0.375, 0.375, 0.142], ["P", 0.125, 0.625, 0.142], ["P", 0.375, 0.875, 0.142], ["P", 0.625, 0.125, 0.142], ["P", 0.875, 0.375, 0.142], ["P", 0.625, 0.625, 0.142], ["P", 0.875, 0.875, 0.142], ["In", 0.9967, 0.0, 0.0954], ["In", 0.247, 0.2545, 0.0928], ["In", 0.0009, 0.5011, 0.0957], ["In", 0.2495, 0.7497, 0.0943], ["In", 0.4955, 0.0061, 0.0946], ["In", 0.7424, 0.2545, 0.0933], ["In", 0.5065, 0.4915, 0.0913], ["In", 0.7558, 0.7448, 0.0947], ["P", 0.1126, 0.3761, 0.0466], ["P", 0.3774, 0.133, 0.0452], ["P", 0.1205, 0.8745, 0.0475], ["P", 0.3714, 0.6212, 0.0456], ["P", 0.6168, 0.3585, 0.0396], ["P", 0.8694, 0.1246, 0.048], ["P", 0.6355, 0.8867, 0.0532], ["P", 0.8798, 0.618, 0.0461], ["In", 0.9847, 0.2448, 0.9981], ["In", 0.2236, 0.0284, 0.0061], ["In", 0.9889, 0.7584, 0.9998], ["In", 0.2488, 0.4886, 0.9994], ["In", 0.483, 0.2326, 0.9779], ["In", 0.7487, 0.0083, 0.9974], ["In", 0.5223, 0.745, 0.0136], ["In", 0.7615, 0.4809, 0.9991], ["O", 0.4081, 0.9335, 0.9325], ["Ti", 0.9332, 0.935, 0.8218], ["Ti", 0.6772, 0.5452, 0.5418], ["O", 0.9839, 0.1122, 0.6174], ["O", 0.7318, 0.0995, 0.8136], ["O", 0.9471, 0.994, 0.7666], ["O", 0.3977, 0.4012, 0.4839], ["Ti", 0.0798, 0.3886, 0.8577], ["O", 0.5918, 0.859, 0.5345], ["Ti", 0.7498, 0.3707, 0.6362], ["O", 0.8899, 0.1988, 0.7442], ["O", 0.9867, 0.3941, 0.7205], ["O", 0.1884, 0.4093, 0.636], ["Mg", 0.5243, 0.2454, 0.7284], ["Ti", 0.6598, 0.6671, 0.9375], ["O", 0.0133, 0.6893, 0.5532], ["Mg", 0.0133, 0.1673, 0.7849], ["O", 0.765, 0.7456, 0.8978], ["O", 0.0137, 0.4379, 0.5354], ["Ti", 0.7585, 0.1144, 0.7577], ["O", 0.3876, 0.6039, 0.5305], ["O", 0.7011, 0.9851, 0.736], ["Ti", 0.6816, 0.4752, 0.8068], ["Mg", 0.0365, 0.3598, 0.659], ["O", 0.4037, 0.2151, 0.6152], ["Ti", 0.2808, 0.0006, 0.9079], ["O", 0.789, 0.0269, 0.5762], ["Ti", 0.0179, 0.104, 0.8941], ["Ti", 0.4767, 0.7381, 0.5425], ["O", 0.1931, 0.6878, 0.8662], ["Ti", 0.2049, 0.8137, 0.8226], ["O", 0.3549, 0.1466, 0.9317], ["O", 0.288, 0.7008, 0.7945], ["O", 0.2419, 0.7363, 0.6727], ["O", 0.9676, 0.0873, 0.8374], ["O", 0.945, 0.794, 0.6298], ["O", 0.2166, 0.9487, 0.6114], ["Ti", 0.3016, 0.5631, 0.8262], ["O", 0.565, 0.5797, 0.91], ["O", 0.7746, 0.4238, 0.6899], ["O", 0.6854, 0.2476, 0.7434], ["Ti", 0.6971, 0.6077, 0.7083], ["O", 0.6385, 0.7444, 0.7189], ["Ti", 0.5121, 0.4438, 0.8882], ["O", 0.8352, 0.2479, 0.5407], ["O", 0.403, 0.9355, 0.6523], ["O", 0.8944, 0.6688, 0.8361], ["O", 0.5299, 0.0492, 0.5968], ["O", 0.1942, 0.5457, 0.7249], ["O", 0.8489, 0.6386, 0.733], ["O", 0.5803, 0.6452, 0.5789], ["O", 0.983, 0.9451, 0.8946], ["Ti", 0.8632, 0.8685, 0.9181], ["Ti", 0.3325, 0.4591, 0.7286], ["Ti", 0.8535, 0.1574, 0.5934], ["O", 0.8719, 0.8568, 0.5086], ["O", 0.9324, 0.152, 0.9401], ["O", 0.743, 0.9785, 0.9281], ["O", 0.4561, 0.3791, 0.7029], ["Ti", 0.2794, 0.3065, 0.6016], ["O", 0.1673, 0.6056, 0.4929], ["O", 0.1476, 0.1827, 0.9791], ["Ti", 0.8801, 0.3999, 0.5554], ["O", 0.3207, 0.3471, 0.9705], ["Ti", 0.3063, 0.8291, 0.6327], ["O", 0.0422, 0.5859, 0.6608], ["O", 0.0792, 0.9737, 0.6837], ["O", 0.0525, 0.3252, 0.8014], ["Ti", 0.161, 0.6709, 0.5459], ["O", 0.9902, 0.7359, 0.9314], ["O", 0.6173, 0.809, 0.8085], ["O", 0.0225, 0.772, 0.7266], ["O", 0.3374, 0.0259, 0.55], ["O", 0.5863, 0.8087, 0.9517], ["Ti", 0.3579, 0.062, 0.6052], ["O", 0.6221, 0.637, 0.4951], ["O", 0.7062, 0.5993, 0.8406], ["Ti", 0.4876, 0.4665, 0.6526], ["O", 0.8036, 0.42, 0.8769], ["Ti", 0.9435, 0.6984, 0.6747], ["O", 0.799, 0.9161, 0.8566], ["O", 0.2085, 0.1622, 0.6001], ["O", 0.2307, 0.3398, 0.7404], ["O", 0.2793, 0.3353, 0.5443], ["O", 0.8659, 0.8731, 0.9781], ["O", 0.5938, 0.3536, 0.6366], ["O", 0.3548, 0.544, 0.6744], ["Ti", 0.4082, 0.4544, 0.5407], ["O", 0.0078, 0.5194, 0.8853], ["O", 0.7968, 0.4773, 0.5135], ["O", 0.4003, 0.434, 0.6018], ["O", 0.7416, 0.2059, 0.6299], ["O", 0.1691, 0.5908, 0.9551], ["O", 0.3755, 0.5042, 0.8719], ["O", 0.5801, 0.0725, 0.974], ["Ti", 0.7111, 0.0593, 0.8704], ["Ti", 0.1811, 0.9641, 0.547], ["Ti", 0.8467, 0.2922, 0.9104], ["O", 0.1325, 0.052, 0.5048], ["Ti", 0.7478, 0.7635, 0.8336], ["O", 0.3829, 0.503, 0.7795], ["O", 0.7941, 0.5709, 0.9387], ["O", 0.4739, 0.9197, 0.7396], ["Ti", 0.2024, 0.5705, 0.6521], ["O", 0.5365, 0.12, 0.6861], ["O", 0.7867, 0.7061, 0.5666], ["Ti", 0.6417, 0.9687, 0.5726], ["O", 0.5937, 0.5757, 0.6617], ["O", 0.9095, 0.3386, 0.6145], ["Ti", 0.9399, 0.6958, 0.775], ["O", 0.1437, 0.0964, 0.7564], ["O", 0.0295, 0.9226, 0.5617], ["O", 0.5303, 0.3404, 0.9285], ["O", 0.2055, 0.8133, 0.5293], ["O", 0.8331, 0.8212, 0.788], ["Ti", 0.6123, 0.8657, 0.7526], ["O", 0.6249, 0.0783, 0.5148], ["O", 0.7928, 0.6571, 0.6581], ["O", 0.6408, 0.623, 0.994], ["O", 0.6389, 0.527, 0.7548], ["O", 0.3826, 0.1545, 0.744], ["O", 0.6651, 0.857, 0.6163], ["Ti", 0.2334, 0.1834, 0.7242], ["O", 0.0453, 0.8285, 0.8164], ["Ti", 0.0771, 0.9394, 0.7385], ["O", 0.3953, 0.7834, 0.5879], ["O", 0.9793, 0.274, 0.8791], ["O", 0.413, 0.8176, 0.4943], ["O", 0.5765, 0.398, 0.8369], ["O", 0.1844, 0.3516, 0.8961], ["Ti", 0.1168, 0.09, 0.6458], ["O", 0.736, 0.1956, 0.8962], ["Ti", 0.834, 0.3446, 0.7378], ["O", 0.5656, 0.4409, 0.5366], ["Ti", 0.0919, 0.4411, 0.7607], ["Mg", 0.5689, 0.1881, 0.63], ["O", 0.1909, 0.9499, 0.9482], ["O", 0.203, 0.873, 0.7623], ["O", 0.8161, 0.4079, 0.7884], ["Ti", 0.6947, 0.7103, 0.6132], ["O", 0.7573, 0.4764, 0.592], ["O", 0.1101, 0.2142, 0.6799], ["Ti", 0.8437, 0.566, 0.8812], ["Ti", 0.4247, 0.034, 0.7039], ["Mg", 0.2091, 0.717, 0.735], ["O", 0.2819, 0.0904, 0.6779], ["O", 0.5689, 0.0183, 0.8782], ["Ti", 0.2386, 0.247, 0.9364], ["O", 0.2635, 0.9201, 0.8567], ["O", 0.1686, 0.1255, 0.8935], ["O", 0.1819, 0.4736, 0.8208], ["O", 0.029, 0.5721, 0.7792], ["Ti", 0.0981, 0.6401, 0.909], ["Ti", 0.9276, 0.8094, 0.5686], ["O", 0.2164, 0.6275, 0.5987], ["O", 0.8616, 0.3522, 0.9664], ["Ti", 0.5546, 0.9599, 0.9333]]}, "structure_after_r2scan": {"lattice_angstrom": [[11.81, 0.0, 0.0], [0.0, 11.81, 0.0], [0.0, 0.0, 31.188]], "sites_fractional": [["In", 0.9961, 0.9836, 0.4712], ["In", 0.2714, 0.2721, 0.4784], ["In", 0.0227, 0.5208, 0.4725], ["In", 0.2718, 0.7548, 0.4637], ["In", 0.507, 0.9803, 0.4784], ["In", 0.7308, 0.2085, 0.4846], ["In", 0.5208, 0.5129, 0.4593], ["In", 0.7464, 0.7727, 0.4861], ["P", 0.1274, 0.3712, 0.4286], ["P", 0.3788, 0.1213, 0.434], ["P", 0.1277, 0.8709, 0.4226], ["P", 0.3837, 0.6258, 0.4162], ["P", 0.6442, 0.3594, 0.4294], ["P", 0.8746, 0.1241, 0.4304], ["P", 0.6357, 0.876, 0.4257], ["P", 0.8733, 0.6352, 0.433], ["In", 0.999, 0.2494, 0.3806], ["In", 0.2536, 0.0057, 0.3802], ["In", 0.9957, 0.7455, 0.3791], ["In", 0.2472, 0.4954, 0.378], ["In", 0.5011, 0.2482, 0.382], ["In", 0.7538, 0.0031, 0.379], ["In", 0.5106, 0.7597, 0.3766], ["In", 0.7591, 0.5023, 0.382], ["P", 0.125, 0.125, 0.3313], ["P", 0.375, 0.375, 0.3313], ["P", 0.125, 0.625, 0.3313], ["P", 0.375, 0.875, 0.3313], ["P", 0.625, 0.125, 0.3313], ["P", 0.875, 0.375, 0.3313], ["P", 0.625, 0.625, 0.3313], ["P", 0.875, 0.875, 0.3313], ["In", 0.0, 0.0, 0.284], ["In", 0.25, 0.25, 0.284], ["In", 0.0, 0.5, 0.284], ["In", 0.25, 0.75, 0.284], ["In", 0.5, 0.0, 0.284], ["In", 0.75, 0.25, 0.284], ["In", 0.5, 0.5, 0.284], ["In", 0.75, 0.75, 0.284], ["P", 0.125, 0.375, 0.2367], ["P", 0.375, 0.125, 0.2367], ["P", 0.125, 0.875, 0.2367], ["P", 0.375, 0.625, 0.2367], ["P", 0.625, 0.375, 0.2367], ["P", 0.875, 0.125, 0.2367], ["P", 0.625, 0.875, 0.2367], ["P", 0.875, 0.625, 0.2367], ["In", 0.0, 0.25, 0.1893], ["In", 0.25, 0.0, 0.1893], ["In", 0.0, 0.75, 0.1893], ["In", 0.25, 0.5, 0.1893], ["In", 0.5, 0.25, 0.1893], ["In", 0.75, 0.0, 0.1893], ["In", 0.5, 0.75, 0.1893], ["In", 0.75, 0.5, 0.1893], ["P", 0.125, 0.125, 0.142], ["P", 0.375, 0.375, 0.142], ["P", 0.125, 0.625, 0.142], ["P", 0.375, 0.875, 0.142], ["P", 0.625, 0.125, 0.142], ["P", 0.875, 0.375, 0.142], ["P", 0.625, 0.625, 0.142], ["P", 0.875, 0.875, 0.142], ["In", 0.993, 0.0037, 0.0948], ["In", 0.2447, 0.2563, 0.0923], ["In", 0.9994, 0.5024, 0.0959], ["In", 0.2461, 0.7526, 0.0941], ["In", 0.4901, 0.0111, 0.0951], ["In", 0.7397, 0.2568, 0.0926], ["In", 0.5034, 0.4946, 0.091], ["In", 0.7509, 0.7491, 0.0948], ["P", 0.11, 0.3794, 0.0456], ["P", 0.3724, 0.1348, 0.0437], ["P", 0.1154, 0.8772, 0.0463], ["P", 0.3675, 0.6249, 0.0448], ["P", 0.6121, 0.3622, 0.0386], ["P", 0.8644, 0.1268, 0.0463], ["P", 0.6295, 0.8919, 0.0535], ["P", 0.8752, 0.6204, 0.0474], ["In", 0.9777, 0.2534, 0.9972], ["In", 0.2158, 0.0325, 0.0044], ["In", 0.9765, 0.7631, 0.0011], ["In", 0.2427, 0.4958, 0.9981], ["In", 0.4748, 0.2383, 0.9782], ["In", 0.7365, 0.0107, 0.9969], ["In", 0.5155, 0.7529, 0.0132], ["In", 0.757, 0.4882, 0.9995], ["O", 0.4095, 0.9369, 0.9179], ["Ti", 0.9074, 0.9536, 0.8105], ["Ti", 0.6674, 0.5495, 0.5438], ["O", 0.978, 0.1238, 0.6195], ["O", 0.7555, 0.0799, 0.809], ["O", 0.9222, 0.0095, 0.7558], ["O", 0.3899, 0.4065, 0.4845], ["Ti", 0.0781, 0.4026, 0.8567], ["O", 0.5992, 0.8696, 0.5306], ["Ti", 0.7457, 0.3795, 0.6347], ["O", 0.894, 0.2134, 0.7413], ["O", 0.9819, 0.4078, 0.7192], ["O", 0.1714, 0.4158, 0.635], ["Mg", 0.5236, 0.2457, 0.7315], ["Ti", 0.6566, 0.6753, 0.9391], ["O", 0.0161, 0.7038, 0.5543], ["Mg", 0.0128, 0.1833, 0.7849], ["O", 0.758, 0.751, 0.8975], ["O", 0.0068, 0.4513, 0.5335], ["Ti", 0.7698, 0.1091, 0.7527], ["O", 0.3892, 0.6119, 0.5308], ["O", 0.6949, 0.9908, 0.7307], ["Ti", 0.6871, 0.4765, 0.8107], ["Mg", 0.0272, 0.3521, 0.6598], ["O", 0.3947, 0.2229, 0.6166], ["Ti", 0.2762, 0.0087, 0.9039], ["O", 0.7893, 0.0427, 0.5722], ["Ti", 0.012, 0.116, 0.8922], ["Ti", 0.4839, 0.7437, 0.5402], ["O", 0.163, 0.7209, 0.866], ["Ti", 0.188, 0.8243, 0.8204], ["O", 0.3473, 0.1505, 0.9312], ["O", 0.2886, 0.7109, 0.7977], ["O", 0.2532, 0.7383, 0.6715], ["O", 0.973, 0.0852, 0.8346], ["O", 0.8958, 0.7983, 0.6241], ["O", 0.2272, 0.9531, 0.6115], ["Ti", 0.31, 0.5661, 0.8216], ["O", 0.5654, 0.5812, 0.9123], ["O", 0.7678, 0.4274, 0.6885], ["O", 0.6877, 0.246, 0.7439], ["Ti", 0.6838, 0.6079, 0.7098], ["O", 0.626, 0.7428, 0.7246], ["Ti", 0.5083, 0.4499, 0.8886], ["O", 0.8322, 0.2589, 0.5393], ["O", 0.413, 0.9429, 0.6519], ["O", 0.8859, 0.683, 0.8336], ["O", 0.5288, 0.0639, 0.5939], ["O", 0.1925, 0.554, 0.7257], ["O", 0.8408, 0.6405, 0.7304], ["O", 0.5967, 0.6638, 0.5814], ["O", 0.9807, 0.9665, 0.9064], ["Ti", 0.8642, 0.875, 0.9189], ["Ti", 0.3239, 0.4544, 0.7266], ["Ti", 0.8513, 0.1715, 0.5932], ["O", 0.8879, 0.8778, 0.5065], ["O", 0.9269, 0.1743, 0.9374], ["O", 0.7398, 0.9878, 0.9264], ["O", 0.4484, 0.3714, 0.7023], ["Ti", 0.2678, 0.3129, 0.6015], ["O", 0.1666, 0.6164, 0.4932], ["O", 0.1406, 0.1851, 0.9778], ["Ti", 0.8744, 0.4115, 0.5535], ["O", 0.3134, 0.3518, 0.97], ["Ti", 0.3184, 0.8351, 0.6325], ["O", 0.0344, 0.6142, 0.6602], ["O", 0.0781, 0.9712, 0.6808], ["O", 0.0552, 0.3393, 0.8002], ["Ti", 0.1616, 0.6833, 0.5458], ["O", 0.9774, 0.7435, 0.9315], ["O", 0.6054, 0.8263, 0.8125], ["O", 0.9855, 0.7931, 0.7215], ["O", 0.336, 0.0387, 0.5491], ["O", 0.5799, 0.8178, 0.9511], ["Ti", 0.3599, 0.0696, 0.6047], ["O", 0.6076, 0.6449, 0.4981], ["O", 0.6982, 0.6109, 0.8396], ["Ti", 0.4775, 0.4596, 0.6533], ["O", 0.7949, 0.4377, 0.8755], ["Ti", 0.9203, 0.7092, 0.6739], ["O", 0.8074, 0.9177, 0.8576], ["O", 0.2021, 0.1639, 0.5993], ["O", 0.2207, 0.3414, 0.7387], ["O", 0.268, 0.3382, 0.544], ["O", 0.8496, 0.8734, 0.9788], ["O", 0.5893, 0.3621, 0.6308], ["O", 0.3409, 0.5343, 0.6728], ["Ti", 0.3977, 0.4607, 0.541], ["O", 0.001, 0.5321, 0.8844], ["O", 0.7842, 0.4832, 0.5127], ["O", 0.3853, 0.4364, 0.6008], ["O", 0.7371, 0.2143, 0.6296], ["O", 0.1649, 0.601, 0.9538], ["O", 0.3749, 0.5155, 0.8704], ["O", 0.569, 0.0744, 0.9709], ["Ti", 0.7187, 0.0635, 0.8695], ["Ti", 0.1836, 0.9755, 0.5472], ["Ti", 0.8447, 0.3058, 0.9083], ["O", 0.1311, 0.0606, 0.5044], ["Ti", 0.7364, 0.7721, 0.8343], ["O", 0.3854, 0.5043, 0.7759], ["O", 0.793, 0.5827, 0.9399], ["O", 0.4749, 0.9256, 0.7407], ["Ti", 0.1911, 0.5778, 0.6511], ["O", 0.5319, 0.1289, 0.686], ["O", 0.7905, 0.7281, 0.5534], ["Ti", 0.642, 0.988, 0.5674], ["O", 0.5715, 0.5666, 0.6702], ["O", 0.9032, 0.3445, 0.6132], ["Ti", 0.9264, 0.7076, 0.7729], ["O", 0.1342, 0.0959, 0.756], ["O", 0.0379, 0.9378, 0.5686], ["O", 0.5206, 0.3425, 0.9274], ["O", 0.2065, 0.8259, 0.528], ["O", 0.8064, 0.8294, 0.7838], ["Ti", 0.6135, 0.8721, 0.7551], ["O", 0.6254, 0.0871, 0.5113], ["O", 0.7695, 0.66, 0.6577], ["O", 0.6388, 0.6338, 0.9954], ["O", 0.6452, 0.5173, 0.757], ["O", 0.3782, 0.1564, 0.7452], ["O", 0.669, 0.8784, 0.6117], ["Ti", 0.2288, 0.181, 0.7249], ["O", 0.0254, 0.8526, 0.8061], ["Ti", 0.0646, 0.9384, 0.7352], ["O", 0.4009, 0.7905, 0.5861], ["O", 0.9719, 0.2878, 0.8741], ["O", 0.4174, 0.8241, 0.4938], ["O", 0.5749, 0.4028, 0.8381], ["O", 0.179, 0.36, 0.8954], ["Ti", 0.1146, 0.0922, 0.6445], ["O", 0.7401, 0.2065, 0.8892], ["Ti", 0.8223, 0.35, 0.7386], ["O", 0.5551, 0.4466, 0.5384], ["Ti", 0.0839, 0.456, 0.7587], ["Mg", 0.5648, 0.1967, 0.6301], ["O", 0.2002, 0.9507, 0.9461], ["O", 0.1913, 0.8668, 0.7565], ["O", 0.8201, 0.4068, 0.791], ["Ti", 0.7218, 0.7403, 0.6074], ["O", 0.7586, 0.4903, 0.5916], ["O", 0.1097, 0.2144, 0.6797], ["Ti", 0.8384, 0.5827, 0.8817], ["Ti", 0.4238, 0.0389, 0.7045], ["Mg", 0.2422, 0.7194, 0.7346], ["O", 0.2791, 0.0892, 0.679], ["O", 0.5755, 0.0328, 0.8738], ["Ti", 0.232, 0.2518, 0.9359], ["O", 0.2438, 0.9377, 0.85], ["O", 0.1624, 0.1345, 0.8922], ["O", 0.1782, 0.4932, 0.821], ["O", 0.0238, 0.5915, 0.7762], ["Ti", 0.0889, 0.6525, 0.9091], ["Ti", 0.932, 0.83, 0.5645], ["O", 0.214, 0.6299, 0.5978], ["O", 0.8549, 0.3637, 0.9649], ["Ti", 0.5525, 0.9669, 0.9286]]}, "definitions": "The barrier for holes is the channel's valence edge less the insulator's, and that for electrons is the insulator's conduction edge less the channel's. By our own rule, the glass's valence edge passes over one filled level for every 20 anions, which in oxides usually puts it 0.2 to 0.7 eV under the highest, and with nitrogen can put it further. Its conduction edge passes over up to as many empty levels that are spread over fewer than ten atoms.", "run_times": ["r²SCAN and HSE06 on the channel's crystal in our DFT code (8 atoms): 28 s on 16 vCPUs (AMD EPYC).", "melt, quench and vibrations of the glass with PET-MAD, 6 runs (107 atoms): 1,479 to 1,655 s each on 4 vCPUs (Intel Xeon).", "r²SCAN relaxation of the glass in our DFT code, 6 runs (107 atoms): 259 to 1,138 s each on 16 vCPUs (Intel Xeon).", "levels of the glass in our DFT code, once with HSE06 and twice with dielectric-dependent PBE0, 6 runs (107 atoms): 349 to 669 s each on 16 vCPUs (AMD EPYC, Intel Xeon).", "melt and quench of the insulator on the channel with PET-MAD, 10 runs (245 atoms): 713 to 1,335 s each on 16 vCPUs (AMD EPYC, Intel Xeon).", "r²SCAN relaxation of the stack in our DFT code, 10 runs (245 atoms): 206 to 483 s each on 16 vCPUs (AMD EPYC, Intel Xeon)."]}